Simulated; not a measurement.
{"formula": "Sc4PTe2Se", "space_group": "P2/m", "property": "relaxed structure and formation energy", "method": {"name": "r²SCAN", "program": "dft", "known_error": "On compounds other than oxides and halides in our tests, it missed measured formation enthalpies by 0.06 eV per atom and volumes by 1.6% on average. Its competing phases and elements may have used any of our builds. Put on one zero, their energies agreed within 0.13 meV per atom in nine of ten, but about one magnetic run in fifty ended in another state."}, "notes": ["A learned potential took the relaxation's first steps, and DFT finished it. No distortion of lower symmetry was looked for, except any that an order of spins or orbitals brings, so the crystal may be unstable against one.", "The values with spin–orbit coupling rest on a further run, with no atom moved. All the others leave it out.", "The hull is built from a list of measured and predicted phases of these elements, in the same method. Most of those were relaxed by a learned potential and then loosely by DFT, which in a few left the potential's cell as it was.", "In our tests the cohesive energies of 22 transition metals missed by 0.4 eV per atom on average, and a compound carries its elements' errors in proportion.", "The states at the Fermi level are averaged over about 0.1 eV.", "A label such as Sc1 counts that element's sites, in the structure's order.", "Our list of phases has no other structure of this formula, so none was compared."], "structure": {"cell": {"a": 6.855, "b": 3.936, "c": 7.021, "beta": 108.84}, "sites": [["Sc", "2m", 0.2464, 0, 0.7897], ["Sc", "2n", 0.2211, 0.5, 0.206], ["P", "1a", 0, 0, 0], ["Te", "1f", 0, 0.5, 0.5], ["Te", "1g", 0.5, 0, 0.5], ["Se", "1e", 0.5, 0.5, 0]], "relaxed_in": "r²SCAN", "before_relaxation": {"source": "a calculated one from the Alexandria database", "space_group": "P2/m", "cell": {"a": 6.85, "b": 3.936, "c": 7.038, "beta": 108.76}, "sites": [["Sc", "2m", 0.2475, 0, 0.7902], ["Sc", "2n", 0.2209, 0.5, 0.2056], ["P", "1a", 0, 0, 0], ["Te", "1f", 0, 0.5, 0.5], ["Te", "1g", 0.5, 0, 0.5], ["Se", "1e", 0.5, 0.5, 0]]}}, "values": {"formation_energy_eV_per_atom": -1.587, "energy_above_hull_meV_per_atom": 26, "cohesive_energy_eV_per_atom": 4.91, "band_gap_eV": 0.0, "states_at_fermi_level_per_eV_per_atom": 0.49, "unenhanced_sommerfeld_coefficient_mJ_per_K2_per_mol_of_atoms": 1.14, "density_g_per_cm3": 5.05, "volume_Å3_per_atom": 22.41, "magnetic_order": "none", "formation_energy_with_spin_orbit_eV_per_atom": -1.582, "band_gap_with_spin_orbit_eV": 0.0, "states_at_fermi_level_with_spin_orbit_per_eV_per_atom": 0.49, "dimensions_of_bonding": 3, "is_polar": false, "nearest_neighbours_Å": {"Sc–P": 2.58, "Sc–Se": 2.72, "Sc–Te": 2.93}, "neighbours": {"Sc1": "1 P at 2.58 Å, 2 Se at 2.72 Å, 3 Te (2 at 2.94 and 1 at 3.07 Å) and 2 Sc at 3.57 Å [ScPSe₂Te₃ octahedron, angles 82 to 96°]", "Sc2": "2 P at 2.62 Å, 1 Se at 2.74 Å, 3 Te (1 at 2.93 and 2 at 3.04 Å) and 3 Sc (1 at 3.45 and 2 at 3.57 Å) [ScP₂SeTe₃ octahedron, angles 81 to 98°]", "P": "6 Sc (2 at 2.58 and 4 at 2.62 Å)", "Te1": "6 Sc (2 at 2.93 and 4 at 2.94 Å)", "Te2": "6 Sc (4 at 3.04 and 2 at 3.07 Å)", "Se": "6 Sc (4 at 2.72 and 2 at 2.74 Å)"}, "lowest_mixture_of_other_formulas": [{"formula": "Sc2PTe", "space_group": "P6_3/mmc", "share_of_atoms": 0.5, "formation_energy_eV_per_atom": -1.615, "structure_is_by_analogy": true}, {"formula": "Sc2TeSe", "space_group": "P6_3/mmc", "share_of_atoms": 0.5, "formation_energy_eV_per_atom": -1.611, "structure_is_by_analogy": true}], "energy_above_that_mixture_meV_per_atom": 26}, "notes_on_the_results": {"notes": ["Through its 1 P, 3 Te and 2 Se, Sc1 shares edges with 12 Sc, and corners with 6 Sc (Sc–P/Se/Te–Sc 180°). Through its 2 P, 3 Te and 1 Se, Sc2 shares edges with 12 Sc, and corners with 6 Sc (Sc–P/Se/Te–Sc 180°).", "The formation energy is relative to hcp Sc (ferromagnetic in r²SCAN, unlike the real metal; the moments lower that metal by about 40 meV per Sc atom), black P (measured enthalpies usually start from red P or else from white P, which lies higher), trigonal Te and trigonal Se.", "No lower state came from starting with parallel spins."]}, "run_times": {"relaxation_and_ground_state": ["The learned potential PET-MAD, first guess at the structure, which DFT may not use (8 atoms): 15 s on 4 vCPUs (AMD EPYC).", "r²SCAN single point, 4 runs (8 atoms): from 18 s (54 k-points, spin-polarised) to 29 s (200 k-points, spin-polarised, light settings) on 4 vCPUs (Intel Xeon), summing to 90 s.", "r²SCAN single point (8 atoms, 490 k-points): 9 s on 16 vCPUs (AMD EPYC).", "r²SCAN relaxation (8 atoms, 240 k-points, 5 steps): 12 s on 16 vCPUs (AMD EPYC).", "r²SCAN single point with band energies (8 atoms, 250 k-points, bands at 354 k-points): 15 s on 16 vCPUs (AMD EPYC).", "r²SCAN single point with density of states (8 atoms, 96 k-points, 768-point k-mesh for the density of states): 11 s on 16 vCPUs (AMD EPYC).", "r²SCAN+SOC single point with density of states (8 atoms, 96 k-points, 768-point k-mesh for the density of states): 27 s on 16 vCPUs (AMD EPYC).", "Together these used 27 vCPU-minutes."]}}